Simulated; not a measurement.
{"formula": "SrSiO3", "space_group": "Pm-3m", "property": "point defect", "of": {"defect": "P on Si's site"}, "method": {"name": "HSE06 supercell at one k-point, with the atoms held where r²SCAN left them after a search in PBEsol, and corrected for its size", "program": "VASP 6.6.1, with our DFT code for the band gap and the permittivities, and pydefect 0.10.1 for the correction"}, "notes": ["Charges from +1 to −1 were calculated, in a supercell of 80 atoms whose images lie 10.3 Å apart. There, at one mean-value k-point, away from Γ, VASP relaxed ten defect structures with PBEsol, and then, with r²SCAN, the best at each charge that the defect held. A relaxation stops, often at its first step in the second functional, once it is predicted to gain under 4 meV more in the first or 8 meV in the second, and that gain is counted. One that runs out of steps may have up to 50 meV left. The size correction (after Kumagai and Oba) uses a static permittivity of 21.", "Only the nearest neighbours are listed, so longer bonds may be left out.", "The remaining notes are on the crystal's structure and ground state.", "The gap in r²SCAN is typically 20 to 30% too narrow, by our tests."], "caution": "Some of these results are doubtful; see the notes after them.", "structure": {"cell": {"a": 3.658}, "sites": [["Sr", "1a", 0, 0, 0], ["Si", "1b", 0.5, 0.5, 0.5], ["O", "3c", 0, 0.5, 0.5]], "relaxed_in": "r²SCAN", "starting_structure": "a calculated one from the Materials Project"}, "values": {"host_band_gap_eV": 4.71, "stable_charges": [1, -1], "transition_levels": [{"charges": "+1/-1", "above_valence_band_eV": 3.63, "below_conduction_band_eV": 1.09}]}, "ground_state": {"method": "r²SCAN", "program": "our DFT code", "energy_above_hull_meV_per_atom": 278, "magnetic_order": "none"}, "notes_on_the_results": {"notes": ["VASP then ran HSE06 on three of the defect's structures and on the perfect cell, with the atoms held. Those are the states that were stable in r²SCAN or might become so, and the hybrid hasn't tested any other charge. The valence-band top is the perfect cell's highest level, moved by r²SCAN's step from its k-point to the true top, and the gap of 4.7 eV is HSE06's by our DFT code.", "As the Fermi level rises through the gap, the defect's charge goes from +1 to −1. (+1/−1) lies 3.63 eV above the valence-band top and 1.09 eV below the conduction-band bottom. It takes more than one electron at once (negative U), and there the charge 0 lies 0.22 eV higher.", "Counting from the valence-band top, the study from r²SCAN's energies, in the same gap, has (+1/−1) at 3.71 eV.", "At a charge of +1, it has 6 O at 1.75 Å, where Si had 6 O at 1.83 Å. At a charge of −1, it has 3 O at 1.71 Å, where Si had 6 O at 1.83 Å (of which 3 O are now 2.29 Å away), and lies 0.3 Å off the site.", "HSE06 often makes so wide a gap too narrow, by a few tenths of an eV or, in the widest, by over 2 eV, so levels may lie further from one edge or both than is given, and one just inside the true gap may be missed.", "The remaining notes are on the crystal's structure and ground state.", "The crystal lies 278 meV per atom above another structure of this formula, a measured one (COD 2006166) in space group C2/c."], "on_the_method": {"known_error": "Twenty donors' levels were 0.13 eV from measured ones on average, but the eight deeper than 0.1 eV were 0.3 off and the worst 1.2."}}, "run_times": {"this_property": ["Our DFT code, r²SCAN single point (5 atoms, 256 k-points): 5 s on 4 vCPUs (Intel Xeon Platinum 8259CL).", "Our DFT code, HSE06 single point with band energies (5 atoms, 5×5×5 k-mesh, bands at 1 k-point): 6 s on 16 vCPUs (AMD EPYC).", "Our DFT code, r²SCAN single point with band energies (5 atoms, 500 k-points, bands at 4 k-points): 5 s on 4 vCPUs (AMD EPYC).", "Our DFT code, r²SCAN DFPT Γ-point phonons, permittivity and Born charges with their ground state (5 atoms, 256 k-points, further k-points of its own for the field's response): 11 s on 4 vCPUs (AMD EPYC).", "pydefect, finite-size charge corrections, 11 runs: 2 to 3 s each on 4 vCPUs (Intel Xeon), summing to 23 s.", "Its runs, timed or not, include those on the perfect crystal, and the semilocal search for the defect's structures."]}}